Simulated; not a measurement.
{"formula": "La2W2O9", "space_group": "P-1", "property": "point defect", "of": {"defect": "Ce on La's site", "site": ["La", "2i", 0.3427, 0.8486, 0.742]}, "method": {"name": "r²SCAN supercell at one k-point, searched from several starting structures in PBEsol, corrected for its size, and set against HSE06's band edges", "program": "VASP 6.6.1, with our DFT code for the band edges and the permittivity, and pydefect 0.10.1 for the correction", "known_error": "Levels of a 4f shell weren't checked against measurement, but in r²SCAN Eu's lay 1.1 and 2.9 eV nearer the valence band, in two crystals, than an empirical model of spectra puts them; formation energies were 0.5 eV off for Schottky and Frenkel pairs, nearly all in halides, and a like calculation of neutral oxygen vacancies was 0.8 eV off."}, "notes": ["The band edges are HSE06's, by our DFT code, 4.5 eV apart. Aligned by the mean electrostatic potential, HSE06's valence-band top lies 0.69 eV below r²SCAN's, and its conduction-band bottom 0.41 eV above r²SCAN's, whose gap is 3.39 eV with the supercell's settings. These values leave out spin–orbit coupling, which narrows the ground state's gap by 0.02 eV. Unless it is said below, a deep level stays put while those edges move, so its depth changes by that edge's shift.", "Only the nearest neighbours are listed, so longer bonds may be left out.", "The remaining notes are on the crystal's structure and ground state.", "In a wide-gap oxide of Ti, V, Nb, Ta, Mo or W, the gap in r²SCAN is typically 0 to 15% below the measured edge of absorption, by our tests."], "caution": "Some of these results are doubtful; see the notes after them.", "values": {"stable_charges": null, "transition_levels": null, "formation_energy_with_fermi_level_at_valence_band_top_eV": null, "formation_energy_with_fermi_level_in_mid_gap_eV": null}, "structure": {"cell": {"a": 7.048, "b": 7.292, "c": 7.304, "alpha": 70.42, "beta": 83.41, "gamma": 84.98}, "sites": [["La", "2i", 0.124, 0.4123, 0.2708], ["La", "2i", 0.3427, 0.8486, 0.742], ["W", "2i", 0.2219, 0.9385, 0.2711], ["W", "2i", 0.3435, 0.3543, 0.7971], ["O", "2i", 0.0091, 0.0955, 0.2288], ["O", "2i", 0.1581, 0.7459, 0.4909], ["O", "2i", 0.1545, 0.354, 0.65], ["O", "2i", 0.1818, 0.5282, 0.9038], ["O", "2i", 0.2275, 0.8181, 0.0887], ["O", "2i", 0.3127, 0.0899, 0.4166], ["O", "2i", 0.3564, 0.1973, 0.0544], ["O", "2i", 0.4786, 0.4649, 0.292], ["O", "2i", 0.4873, 0.1542, 0.7233]], "relaxed_in": "r²SCAN", "starting_structure": "a measured one from the Crystallography Open Database"}, "ground_state": {"method": "r²SCAN", "program": "our DFT code", "energy_above_hull_meV_per_atom": 0, "magnetic_order": "none"}, "notes_on_the_results": {"notes": ["Charges from +1 to −3 were calculated, in a supercell of 78 atoms whose images lie 9.7 Å apart. There, at one mean-value k-point, away from Γ, VASP relaxed 18 defect structures with PBEsol, and then, with r²SCAN, the best at each charge that the defect held. A relaxation stops, often at its first step in the second functional, once it is predicted to gain under 4 meV more in the first or 8 meV in the second, and that gain is counted. One that runs out of steps may have up to 50 meV left. The size correction (after Kumagai and Oba) uses a static permittivity of 15 to 39 by axis. Of two sites it is on the one that is lowest at a charge of +1, by 0.61 eV in PBEsol. Its other charges were started only there, and on another site its levels may differ.", "The defect's levels aren't settled, since at a charge of 0, −1, −2 and −3 a run didn't finish or didn't settle.", "The study goes on without counting those runs of the defect, so none of the numbers below is settled. That leaves no calculated state at a charge of −2, though one there may be stable. It may lie far lower, so any formation energy below may be far too high, and any charge beyond those that were calculated is a guess. As the Fermi level rises through the gap, the defect's charge goes from +1 to 0. (+1/0) lies 1.88 eV above the valence-band top and 2.61 eV below the conduction-band bottom: its electron traps itself on a single Ce (one with 9 O neighbours). That comes from the closed shell's own orbital, counted from the band edge, which avoids the self-interaction that spreads such a carrier. This level moves with that edge, so HSE06's shift is no part of its depth.", "At a charge of +1, it has 9 O at 2.28 to 2.65 Å, where La had 9 O at 2.46 to 2.69 Å. At a charge of 0 the defect has the trapped electron. 97% of its orbital is on one Ce. The Ce's 9 bonds to O, of 2.28 to 2.65 Å, lengthen by between 0.02 and 0.10 Å.", "Formation energy, not settled: −0.71 eV with the Fermi level in mid-gap (−2.60 eV at the valence-band top and −0.71 eV at the conduction-band bottom), under the conditions of growth that favour the defect most, with chemical potentials, counted from the elements at 0 K, of −4.89 eV for Ce and −5.20 eV for La, in equilibrium with solid Ce₂W₂O₉ (structure by analogy). Where the energy is below zero, the defect would form until it had moved the Fermi level.", "At a charge of 0 the defect can capture a hole from the valence-band top, which frees 1.88 eV. Its luminescence isn't settled, since its levels aren't, so these numbers are only for information. The atoms then move, by 1.7 amu^½ Å in mass-weighted distance, and give 0.57 eV to phonons, so the emission peaks at 1.31 eV. Of that relaxation, 0.32 eV is the correction for the cell's size, mostly for the ions' polarisation beyond it. The motion and its forces are only those within the cell. By the forces that set off that motion, the phonons' mean energy is 67 meV, and so the Huang–Rhys factor is 8.5. That makes the band 0.46 eV wide at half its height in the cold, and 0.50 eV at 300 K. The two states' parabolas cross 0.75 eV up, which is the classical barrier to capture without light. Any error in HSE06's gap passes into these energies.", "At a charge of 0, −1, −2 and −3 at least one starting structure didn't settle, or rearranged the whole cell, and is left out. Where Ce has a partly filled d or f shell, its levels are less sure, since r²SCAN misplaces such a shell. Spin–orbit coupling is left out, though it is strong in the f shell of Ce.", "These further numbers aren't settled. A state at a charge of −1 isn't counted, since this method can't put a further, loosely held electron on the same footing as the trapped first one. If it is counted, then by r²SCAN's own states, at +1, −1 and −3, without the trapped one, (+1/−1) lies 0.95 eV below the conduction-band bottom.", "Another form of this crystal is 4 meV per atom lower, so this one may be unstable to a distortion that this supercell can't hold."]}, "run_times": {"this_property": ["Our DFT code, r²SCAN single point (26 atoms, 36 k-points): 26 s on 4 vCPUs (Intel Xeon Platinum 8259CL).", "Our DFT code, HSE06 single point with band energies (26 atoms, 3×3×3 k-mesh, bands at 1 k-point): 2.2 min on 16 vCPUs (AMD EPYC).", "Our DFT code, r²SCAN single point with band energies (26 atoms, 60 k-points, bands at 4 k-points): 65 s on 4 vCPUs (Intel Xeon Platinum 8259CL).", "Our DFT code, r²SCAN DFPT Γ-point phonons, permittivity and Born charges with their ground state (26 atoms, 36 k-points, further k-points of its own for the field's response): 6 s on one H100 GPU.", "pydefect, finite-size charge corrections, 22 runs: 2 to 4 s each on 4 vCPUs (AMD EPYC), summing to 62 s.", "Its runs, timed or not, include those on the perfect crystal, and any on an element, but not those behind its hull of competing phases."]}}